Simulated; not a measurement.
{"formula": "Ba6Sc2Al4O15", "space_group": "P2/c", "property": "point defect", "of": {"defect": "N on O's site", "site": ["O", "2e", 0, 0.7205, 0.25]}, "method": {"name": "DD-RSH-CAM supercell at one k-point, with the atoms held where r²SCAN left them after a search in PBEsol, and corrected for its size", "program": "VASP 6.6.1, with our DFT code for the band gap and the permittivities, and pydefect 0.10.1 for the correction", "known_error": "Four deep acceptors' levels were 0.4 to 1.2 eV deeper than measured."}, "notes": ["The remaining notes are on the crystal's structure and ground state.", "The gap in r²SCAN is typically 20 to 30% too narrow, by our tests."], "caution": "Some of these results are doubtful; see the notes after them.", "values": {"host_band_gap_eV": 6.91, "stable_charges": null, "transition_levels": [{"charges": "+3/+2", "above_valence_band_eV": 2.13, "below_conduction_band_eV": 4.78}, {"charges": "+2/0", "above_valence_band_eV": null, "below_conduction_band_eV": null}, {"charges": "0/-1", "above_valence_band_eV": 3.51, "below_conduction_band_eV": 3.4}]}, "structure": {"cell": {"a": 7.756, "b": 5.769, "c": 18.067, "beta": 92.02}, "sites": [["Ba", "2e", 0, 0.2347, 0.25], ["Ba", "2f", 0.5, 0.1926, 0.25], ["Ba", "4g", 0.0276, 0.2475, 0.5884], ["Ba", "4g", 0.4987, 0.2533, 0.5806], ["Sc", "4g", 0.2515, 0.2496, 0.4114], ["Al", "4g", 0.2226, 0.2581, 0.7715], ["Al", "4g", 0.2492, 0.2485, 0.0535], ["O", "2e", 0, 0.7205, 0.25], ["O", "4g", 0.0563, 0.2597, 0.1037], ["O", "4g", 0.2366, 0.0038, 0.4965], ["O", "4g", 0.238, 0.4933, 0.9923], ["O", "4g", 0.2444, 0.023, 0.8347], ["O", "4g", 0.2658, 0.4843, 0.3213], ["O", "4g", 0.3174, 0.1839, 0.6902], ["O", "4g", 0.4674, 0.251, 0.0889]], "relaxed_in": "r²SCAN", "starting_structure": "a guess, made by putting other elements into another crystal's structure, and relaxing or resizing it with learned potentials"}, "ground_state": {"method": "r²SCAN", "program": "our DFT code", "energy_above_hull_meV_per_atom": 0, "magnetic_order": "none"}, "notes_on_the_results": {"notes": ["Charges from +3 to −1 were calculated, in a supercell of 108 atoms whose images lie 9.7 Å apart. There, at one mean-value k-point, away from Γ, VASP relaxed 20 defect structures with PBEsol, and then, with r²SCAN, the best at each charge that the defect held. A relaxation stops, often at its first step in the second functional, once it is predicted to gain under 4 meV more in the first or 8 meV in the second, and that gain is counted. One that runs out of steps may have up to 50 meV left. The size correction (after Kumagai and Oba) uses a static permittivity of 15 to 23 by axis. Of three sites it is on the one that is lowest at a charge of −1, by 0.07 and 0.48 eV in PBEsol. Its other charges were started only there, and on another site its levels may differ. Of the eight sites that O has, only three were calculated.", "VASP then ran DD-RSH-CAM on five of the defect's structures and on the perfect cell, with the atoms held. Those are the states that were stable in r²SCAN or might become so, and the hybrid hasn't tested any other charge. The valence-band top is the perfect cell's highest level, moved by r²SCAN's step from its k-point to the true top, and the gap of 6.9 eV is DD-RSH-CAM's by our DFT code. DD-RSH-CAM's share of exact exchange falls from 100% at short range to 28% at long range, which is the inverse of the crystal's electronic permittivity, and is half way between at 0.3 Å.", "At a charge of +1 it was run only without spin, between two states that have spin. So a lower state there may have been missed, and the level that skips it isn't settled.", "As the Fermi level rises through the gap, the defect's charge seems to go from +3 to +2, then 0, then −1. (+3/+2) lies 2.13 eV above the valence-band top and 4.78 eV below the conduction-band bottom. (+2/0) isn't settled, and came out 3.15 eV above the valence-band top and 3.76 eV below the conduction-band bottom. It takes more than one electron at once (negative U), and there the charge +1 lies 0.15 eV higher. (0/−1) lies 3.51 eV above the valence-band top and 3.40 eV below the conduction-band bottom.", "Counting from the valence-band top, the study from r²SCAN's energies, in HSE06's gap of 5.4 eV, has (+3/+2) at 0.92 eV; (+2/0) at 1.88 eV; (0/−1) at 2.26 eV. That puts (+3/+2) 4.45 eV, (+2/0) 3.50 eV and (0/−1) 3.11 eV below HSE06's conduction-band bottom.", "At a charge of −1, it has 2 Al at 1.78 Å, where O had 2 Al at 1.76 Å. At a charge of 0, with one unpaired electron and 75% of the atoms' spin on one N, it has 2 Al at 1.83 Å, where O had 2 Al at 1.76 Å. At a charge of +2, with one unpaired electron and 70% of the atoms' spin on one N, it has 1 O at 1.40 Å and 1 Al at 1.94 Å, where O had 2 Al at 1.76 Å (of which 1 Al is now 2.24 Å away), and lies 0.4 Å off the site, and 2 O atoms have moved 1.0 to 1.3 Å towards the defect's site. At a charge of +3, with two unpaired electrons and 67% of the atoms' spin on one N, it has 1 O at 1.29 Å, where O had 2 Al at 1.76 Å (of which 2 Al are now 2.04 to 2.42 Å away), and lies 0.5 Å off the site, and 2 O atoms have moved 1.1 to 1.3 Å towards the defect's site.", "At a charge of +3, DD-RSH-CAM leaves a force of 1.9 eV/Å, net of any in the perfect cell, on an atom, so that state might gain up to some tenths of an eV by relaxing.", "No charge more positive than +3 was calculated, though it may reach one, so a level may be missing. Each charge's spin was chosen at a k-point that splits degenerate levels, and in PBEsol unless another came close there, so a higher one may be the true one. Only the nearest neighbours are listed, so longer bonds may be left out.", "In the study in r²SCAN, the last hole at a charge of +3 is bound hardly more deeply, if at all, than one that traps itself in the perfect crystal, which gains 0.86 eV with its self-interaction avoided. So it may belong or pass to the host, and that charge may not be stable. In our tests on nine oxides of Zn, Cd or main-group metals, DD-RSH-CAM's gap was always wider than the measured one, by 0.7 eV on average. So this gap may be too wide, and levels may lie nearer one edge or both than is given."]}, "run_times": {"this_property": ["Our DFT code, r²SCAN DFPT permittivity and Born charges with their ground state (54 atoms, 12 k-points, further k-points of its own for the field's response): 30 s on 16 vCPUs (AMD EPYC).", "Our DFT code, RPA@r²SCAN dielectric matrix at one q-point with its ground state (54 atoms, 2 k-points, 3,370 empty bands, 100 eV screening cutoff): 3.1 min on 16 vCPUs (AMD EPYC).", "Our DFT code, DD-RSH-CAM single point (54 atoms, 8 k-points): 3.9 min on 32 vCPUs (Intel Xeon).", "Our DFT code, DD-RSH-CAM's screened stand-in single point with band energies (54 atoms, 8 k-points, bands at 1 k-point): 5.4 min on 32 vCPUs (Intel Xeon).", "Our DFT code, r²SCAN single point (54 atoms, 12 k-points): 7 s on 16 vCPUs (AMD EPYC).", "Our DFT code, HSE06 single point with band energies (54 atoms, 8 k-points, bands at 1 k-point): 4.2 min on 32 vCPUs (Intel Xeon).", "Our DFT code, r²SCAN single point with band energies (54 atoms, 30 k-points, bands at 4 k-points): 17 s on 16 vCPUs (Intel Xeon).", "Our DFT code, r²SCAN DFPT Γ-point phonons, permittivity and Born charges with their ground state (54 atoms, 12 k-points, further k-points of its own for the field's response): 2.6 min on 16 vCPUs (AMD EPYC).", "pydefect, finite-size charge corrections, 25 runs: 2 to 4 s each on 4 vCPUs, summing to 75 s.", "Its runs, timed or not, include those on the perfect crystal, and the semilocal search for the defect's structures."]}}